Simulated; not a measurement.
{"formula": "K2Ti6O13", "space_group": "C2/m", "property": "the gap and the moments in a hybrid functional", "method": {"name": "a hybrid functional, starting from the crystal as relaxed in r²SCAN", "program": "dft", "settings": {"hybrid": "r2SCAN0"}, "run_in": "r²SCAN0", "as_run": ["The DFT code calculated the crystal as relaxed in r²SCAN, with no atom moved, in r²SCAN0, which has 25% exact exchange at every range, with the rest of exchange and correlation from r²SCAN."], "in_general": "Bands and any moments are made self-consistent in the hybrid from the ground state's magnetic order, with atoms held and without spin–orbit coupling. The less a crystal screens, the more exact exchange it needs. In our tests against 125 nonmagnetic solids' measured gaps, HSE06 was mostly nearer where PBE0 gave under 5 eV, which averaged 0.5 too wide. PBE0 was nearer above. Beyond 6.5 eV both fell short. The DFT code gives the levels and the moments, and our own scripts find the band edges among them."}, "notes": ["The DFT code calculated the crystal as relaxed in r²SCAN, with no atom moved, in r²SCAN0, which has 25% exact exchange at every range, with the rest of exchange and correlation from r²SCAN."], "values": {"band_gap_by_r²SCAN0_in_eV": 5.55}, "structure": {"cell": {"a": 15.625, "b": 3.787, "c": 9.138, "beta": 99.81}, "sites": [["K", "4i", 0.4545, 0, 0.2448], ["Ti", "4i", 0.1146, 0, 0.0965], ["Ti", "4i", 0.1709, 0, 0.4376], ["Ti", "4i", 0.2319, 0, 0.7761], ["O", "2a", 0, 0, 0], ["O", "4i", 0.0779, 0, 0.2908], ["O", "4i", 0.1346, 0, 0.6159], ["O", "4i", 0.1669, 0, 0.9157], ["O", "4i", 0.2392, 0, 0.2406], ["O", "4i", 0.2965, 0, 0.5716], ["O", "4i", 0.3581, 0, 0.887]], "relaxed_in": "r²SCAN", "starting_structure": "a measured one from the Crystallography Open Database"}, "notes_on_the_results": {"notes": ["Band gap (r²SCAN0): 5.55 eV, indirect, from the zone-boundary point k = (0.5, 0.5, −0.5) to a point near k = (1, 0.2, 0). The least direct gap is 5.62 eV, at a point near k = (1, 0.38, 0). r²SCAN's own gap is 3.29 eV, from the zone-boundary point k = (0.5, 0.5, −0.5) to Γ, and its least direct gap is 3.37 eV. Here k is in the reciprocal axes of the conventional cell."]}, "run_times": {"this_calculation": ["r²SCAN0 single point with band energies (21 atoms, 25 k-points, bands at 8 k-points): 51 s on 16 vCPUs (AMD EPYC)."]}}